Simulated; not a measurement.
{"formula": "Sr2Pt4SnSi3", "space_group": "P-4m2", "property": "Bader charges", "method": {"name": "r²SCAN, with Bader's analysis of the density", "program": "our DFT code", "known_error": "In our tests on over 100 crystals, our DFT code's and VASP's mean charges of an element differed by 0.01 e in the median, and by about 0.3 e at most, in perchlorates, where our DFT code's match a calculation with all the electrons."}, "notes": ["Sites are numbered by element in the order of the structure's list, and are given only where an element's atoms differ by 0.05 e or more.", "A Bader charge is not an oxidation state: in a salt it's usually smaller, and in an alloy it also counts how the atoms share the space.", "Our own script averages the atoms' charges, and gives any maximum of the density on a bond between two like atoms of a non-metal or metalloid to those atoms.", "Electrons between the atoms, as in an electride, count as an atom's unless the density has a maximum there.", "The values leave out spin–orbit coupling."], "structure": {"cell": {"a": 4.38, "c": 10.133}, "sites": [["Sr", "2g", 0, 0.5, 0.2449], ["Pt", "1a", 0, 0, 0], ["Pt", "1b", 0.5, 0.5, 0], ["Pt", "2g", 0, 0.5, 0.6427], ["Sn", "1c", 0.5, 0.5, 0.5], ["Si", "1d", 0, 0, 0.5], ["Si", "2g", 0, 0.5, 0.8826]], "relaxed_in": "r²SCAN", "starting_structure": "a calculated one from the Alexandria database"}, "values": {"mean_charges_e": {"Sr": 1.42, "Pt": -1.36, "Sn": 0.64, "Si": 0.66}, "charges_of_unlike_sites_e": {"Pt1": -1.21, "Pt2": -1.22, "Pt3": -1.51, "Si1": 0.3, "Si2": 0.84}, "mean_basin_volumes_Å3": {"Sr": 17.1, "Pt": 24.8, "Sn": 18.5, "Si": 14.2}}, "ground_state": {"method": "r²SCAN", "program": "our DFT code", "energy_above_hull_meV_per_atom": 59, "magnetic_order": "none"}, "run_times": {"this_property": ["Our DFT code, r²SCAN single point with Bader charges (10 atoms, 486 k-points): 44 s on 4 vCPUs (AMD EPYC)."]}}